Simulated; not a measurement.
{"formula": "Ni3N", "space_group": "P6_322", "property": "orbital make-up of the electronic states", "method": {"name": "r²SCAN, with Löwdin's projections of the states", "program": "our DFT code", "known_error": "In our tests on 61 crystals, our DFT code and VASP agreed within 0.05 eV on a centre and 1 point on a share nine times in ten, but another choice of orbitals often changes a share by 10 to 60% of itself, and typically moves a centre by 0.1 eV, or by 0.3 for an early metal's d and 0.7 for a metal's p."}, "notes": ["Our DFT code projects the states on free atoms' orbitals, made orthogonal by Löwdin's method, and our own script averages over energy, so counts and shares are approximate.", "A shell's centre is the mean energy of the middle 80% of its filled states, over all its element's atoms, and its marks are the means around their 10% and 90% points. Its count includes its share of the bonds, so a formally empty shell has one too.", "What a shell has below the lowest energy that is counted, as in the 2s bands of N, O and F, is left out, so its count can be short.", "Energies are from the Fermi level, and states are counted down to −12 eV. A shell may have gaps between its marks, so its centre is a mean and needn't be a level. Weight in a distant band can pull a mark far out, and the centre too.", "Densities of states are of both spins, and are converged to about 5%, except beside narrow peaks and in dips. Those at the Fermi level are averaged over about 0.1 eV, so beside a steep edge they take in its tail.", "The rest of the states lies in shells that aren't named, such as most elements' outer s, or in no orbital, as between the atoms. Most metals' empty p shells aren't projected on, so their neighbours' counts and shares take in part of that weight."], "values": {"filled_shells": {"Ni 3d": {"electrons_per_atom": 8.7, "centre_eV": -2.05, "lower_mark_eV": -4.5, "upper_mark_eV": -0.6}, "N 2p": {"electrons_per_atom": 4.2, "centre_eV": -7.34, "lower_mark_eV": -8.4, "upper_mark_eV": -4.0}}, "states_at_the_fermi_level_per_eV_per_atom": 0.53, "mean_states_per_eV_per_atom_in_ranges_from_the_fermi_level": {"−1.5 to 0 eV": 1.83, "−0.3 to 0 eV": 0.82, "0 to 0.3 eV": 0.37, "0 to 1.5 eV": 0.52}, "shares_at_the_fermi_level_percent": {"Ni 3d": 81, "N 2p": 11, "the rest": 8}, "states_at_the_fermi_level_per_eV_per_atom_of_its_element": {"Ni 3d": 0.57, "N 2p": 0.23}}, "structure": {"cell": {"a": 4.573, "c": 4.238}, "sites": [["Ni", "6g", 0.329, 0, 0], ["N", "2c", "1/3", "2/3", 0.25]], "relaxed_in": "r²SCAN", "starting_structure": "a calculated one from the Materials Project"}, "ground_state": {"method": "r²SCAN", "program": "our DFT code", "energy_above_hull_meV_per_atom": 31, "magnetic_order": "none"}, "notes_on_the_results": {"notes": ["Within 1.5 eV of the Fermi level the density of states, per eV and atom and averaged over about 0.1 eV, is highest (2.79) at −1.40 eV. It stays above half of that from −1.78 to −0.53 eV. Within 1.5 eV of the Fermi level it is lowest (0.20) at +1.45 eV."]}, "run_times": {"this_property": ["Our DFT code, r²SCAN single point with density of states (8 atoms, 9×9×9 k-mesh, 4,624-point k-mesh for the density of states): 37 s on 4 vCPUs (AMD EPYC)."]}}